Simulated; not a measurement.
{"formula": "Pd2AuZn", "space_group": "Fm-3m", "property": "optical response and colour of a metal", "method": {"name": "r²SCAN", "program": "dft", "known_error": "In our tests on 21 metals, its reflectance near 633 nm missed the measured one by 4 percentage points in the median, but by 19 to 28 in copper, TiN and AuAl₂, and in an earlier test by 38 in VN."}, "notes": ["The spectrum is that of independent particles, without local fields or spin–orbit coupling. The free electrons' damping isn't calculated, but taken as 0.1 eV. The transitions between bands are smeared by 0.1 eV, and their lifetimes, which would smooth peaks and dips, are left out.", "A reflectance is a flat surface's at normal incidence, and the colour is that of its mirror reflection in daylight. They and ε are means over polarisations. The film is free-standing and has that mean ε, and the sunlight is AM1.5G. The sphere is far smaller than the wavelength, and a value for a range is a mean over photon energy.", "r²SCAN puts the filled d bands of Au too high, so any transitions from them begin too low, in a true metal by some tenths of an eV.", "The lowest plasmon is taken as the first energy at which ε₁ rises through zero with an ε₂ under 2, or under 5 if that zero is sharp."], "structure": {"cell": {"a": 6.253}, "sites": [["Pd", "8c", 0.25, 0.25, 0.25], ["Au", "4a", 0, 0, 0], ["Zn", "4b", 0.5, 0.5, 0.5]], "relaxed_in": "r²SCAN", "starting_structure": "a calculated one from the Materials Project"}, "values": {"unscreened_plasma_energy_of_free_electrons_eV": 5.74, "lowest_plasmon_eV": null, "interband_onset_eV": null, "reflectance_percent": {"450 nm": 55, "550 nm": 59, "633 nm": 60, "650 nm": 61}, "permittivity_at_633_nm": {"ε1": -6.4, "ε2": 17}, "interband_ε2": {"0.5 eV": 20, "0.75 eV": 29, "1 eV": 32, "1.25 eV": 31, "1.5 eV": 25, "2 eV": 17, "3 eV": 8.9, "5 eV": 5.7}, "plasmonic_quality_−ε1/ε2_at_633_nm": 0.37, "colour_CIELAB": {"L*": 81, "a*": -1, "b*": 4, "C*": 4}, "sunlight_absorbed_by_an_opaque_piece_percent": 36, "daylight_through_a_10_nm_film_percent": 27, "absorption_of_a_small_sphere_in_water_um2_per_um3": {"400 to 700 nm": 21, "700 to 1350 nm": 5.0}, "mean_interband_ε2_from_800_to_2500_nm": 28}, "ground_state": {"method": "r²SCAN", "program": "dft", "energy_above_hull_meV_per_atom": 51, "magnetic_order": "none"}, "notes_on_the_results": {"notes": ["The mean ε₁ first rises through zero at 4.21 eV, but with an ε₂ of 5.9 that is too damped to count as a plasmon. The mean ε has no plasmon up to 24 eV.", "Up to 8 eV, the mean ε₂ of the transitions between bands has local peaks of 33 at 1.1 eV and 5.1 at 7.0 eV. It is already over 1 at 0.3 eV, the lowest energy that is looked at, so no onset is given.", "The absorption of a small sphere of it in water has no strong, clear peak between 0.5 and 5 eV, but rises to 68 μm² per μm³ by 5 eV. The sphere's plasmon needs ε₁ near −3.5 and a small ε₂.", "The remaining notes are on the crystal's structure and ground state.", "The crystal lies 51 meV per atom above another structure of this formula, one from Alexandria in space group P4/mmm."]}, "run_times": {"this_property": ["r²SCAN single point with independent-particle optics (4 atoms, 1,024 k-points, 64 bands, k·p interpolation between the k-points): 18 s on 4 vCPUs (Intel Xeon)."]}}